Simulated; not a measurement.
{"formula": "Cu5FeO8", "space_group": "F-43m", "property": "magnetic ordering temperature, exchange couplings and magnons", "method": {"name": "r²SCAN linear response, with a classical Monte Carlo", "program": "The DFT code and UppASD 6.0.2", "known_error": "On insulators it came within a fifth of the measured ordering temperature for 10 of 16 in our first test, but within a quarter for only 3 of 11 in a second, where it gave 0.5 to 5 times the measured one."}, "notes": ["The spins are turned slightly, with all the electrons free to relax, and the energy is mapped on E = −Σ J e·e over pairs of unit vectors, so a positive J favours parallel spins.", "The response is on a k-mesh of 729 points, with 152 empty bands and a smearing of 0.1 eV.", "The response leaves out the U with which the crystal was relaxed.", "The Curie–Weiss temperature is much rougher than an ordering temperature, and can have the wrong sign where couplings compete.", "An element's sites are numbered as they come in the structure.", "The remaining notes are on the crystal's structure and ground state.", "In our tests on ten oxides and oxychlorides of divalent Cu, the gap in r²SCAN with a U missed measured ones by 0.4 eV on average, and was from 1.0 too narrow to 0.4 too wide.", "r²SCAN+U can choose the wrong magnetic order, or give one to a crystal that really has none.", "Where Cu is beyond divalent, the gap and the moments can be false: r²SCAN with a U gave both to LaCuO₃, whose films are paramagnetic metals (Wang et al., arXiv:2504.07369, 2025)."], "structure": {"cell": {"a": 8.265}, "sites": [["Cu", "4a", 0, 0, 0], ["Cu", "16e", 0.626, 0.626, 0.626], ["Fe", "4c", 0.25, 0.25, 0.25], ["O", "16e", 0.3818, 0.3818, 0.3818], ["O", "16e", 0.864, 0.864, 0.864]], "relaxed_in": "r²SCAN+U (U = 3 eV on Cu and 2.5 eV on Fe)", "starting_structure": "a calculated one from the Alexandria database"}, "values": {"curie_temperature_K": null}, "ground_state": {"method": "r²SCAN+U", "program": "dft", "energy_above_hull_meV_per_atom": 84, "magnetic_order": "ferrimagnetic"}, "notes_on_the_results": {"notes": ["Since this calculation closes the gap, none of the figures below is given as a value.", "In this calculation it is a metal, although the ground state has a gap, so what follows are a metal's couplings and may be far from the insulator's. Its spins are Fe 2.99 μB, with what they induce around them. The moments on Cu1 (0.63 μB), Cu2 (0.91 μB), O1 (0.13 μB) and O2 (0.54 μB) count as induced, and not as spins.", "The chief couplings in meV, each with the first atom's number of such neighbours: Fe–Fe +17.3 (12 at 5.84 Å), +3.9 (6 at 8.27 Å), −0.10 (24 at 10.12 Å).", "All of one atom's couplings add up to: Fe +227 meV. The model fades them out between 7 and 14 Å, and each sum is of the faded ones, though the chief couplings are given whole.", "In the model this order is stable against every small turn, so no spiral, canting or other order lies lower.", "In a classical Monte Carlo (UppASD) it orders at 715 K, against 879 K in mean field. The Curie–Weiss temperature is +879 K.", "Magnons, by UppASD's linear spin-wave theory without anisotropy: their band is 194 meV wide, and the stiffness D of ħω = Dq² is 919 meV Å². That is an exchange stiffness A of 7.8 pJ/m. The higher magnons would be broadened by the electrons' spin flips."]}, "run_times": {"this_property": ["r²SCAN single point (14 atoms, 5×5×5 k-mesh, spin-polarised, light settings): 20 s on 4 vCPUs (AMD EPYC).", "r²SCAN single point with exchange couplings (14 atoms, 9×9×9 k-mesh, spin-polarised): 8.8 min on 16 vCPUs (AMD EPYC).", "UppASD, classical Heisenberg Monte Carlo temperature scan with the model's ground state and spin waves (1 spin and 39 couplings per cell, supercells of some thousands of spins): 32 s on 16 vCPUs (AMD EPYC).", "Together these used 2.5 vCPU-hours."]}}